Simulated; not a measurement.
{"subject": "A step of wet etching: the Ge–Ge bond of Ge(SiH₃)₂(OH)–GeH₃, attacked in water by H₂O₂, as an oxidant, with 3 further water molecules", "context": "The cluster is a free molecule that stands for one site of SiGe, with no lattice to hold it. The etchant is met in peroxide baths. Clusters and etchants are crossed systematically, so this needn't be a workable etch, and one step's rate isn't a film's etch rate.", "cluster_smiles": "[OH][Ge:1]([SiH3])([SiH3])[GeH3:2]", "etchant_smiles": "[OH:3][OH:4]", "numbered_atoms": "1 is the centre, 2 leaves it, and 3 or an atom like it attacks, and parts from 4. Protons on N, O, S and halogens are free to move, so the names are of the starting forms.", "total_charge": 0, "method": {"search": "A learned potential (OrbMol-v2), with a correction for the solvent that we fitted to DFT, searched at random for the complexes, intermediates and saddles, with protons passing directly or by way of the other molecules. It kept only paths on which the named etchant breaks the named bond, though a water may bind the centre too, and which leave the cluster's other bonds whole. So an attack by another of the molecules, on another bond or on a capping group may be faster. Most of that search ran on a quicker network that we taught to copy the potential, which then refined the lowest. A further search sought only a 1,2-shift, in which the oxidant's O binds one end of the bond, and the other end moves on to it as the oxidant splits. All structures are closed shells, so no path by way of radicals, or of the solid's own electrons and holes, was searched.", "structures_and_vibrations": "B3LYP-D4 in PySCF, in a C-PCM continuum of water with SMD's radii (but at least 2 Å for metals), then converged the lowest candidates, followed each saddle downhill to both its ends by relaxations in short steps, and gave the vibrations, by differences of its forces. Its basis is def2-SVP on H to F, and def2-TZVP on heavier atoms without the main groups' f functions, with diffuse functions on N, chalcogens and halogens. Every structure, vibration and energy here is from DFT or beyond. ", "energies": "Final energies are single points by PySCF, in the def2-TZVPD basis with density fitting, in SMD's continuum of water at 25 °C, with SMD18's radii for Br and I and at least 2 Å for each metal. Elements past Kr have def2's scalar-relativistic core potentials, and there is no other relativity, no spin–orbit coupling and no counterpoise correction. The second continuum is C-PCM, with 1.2 times the van der Waals radii (1.32 Å for H, and at least 2.4 Å for metals) and no surface tensions. The values in a vacuum are on the same structures. There most ions with two or more negative charges don't bind their last electrons, which only the basis holds in. CCSD(T) is a composite estimate of its basis limit in a vacuum, with ωB97M-V's solvation energy added: Hartree–Fock in quadruple zeta, MP2's correlation extrapolated from triple and quadruple zeta (both by PySCF), and Psi4's DLPNO-CCSD(T) less its local MP2 in triple zeta, with its normal cut-offs, but for a tight one on pairs and looser ones on triples. The bases are jun-cc-pV(n+d)Z for H, B to F and Al to Cl, cc-pwCVnZ for the d block, and aug-cc-pwCVnZ less its highest diffuse shell for the heavier p block, with core potentials from Cu on. The d block's outer cores and the heavier p block's d shells are correlated, and other cores are frozen. On 14 small reactions of ours, the local approximation was 0.014 eV (0.6% of their mean size) from canonical CCSD(T) on average, and at most 0.04 eV (3%), and bound every complex a little too weakly.", "charges_and_bond_orders": "Charges, Wiberg's bond orders (both in intrinsic atomic orbitals) and frontier levels are ωB97M-V's in SMD. Atoms are numbered by their lines in that point's own structure, and angles are in degrees.", "free_energies": "A free energy adds to each method's energy the zero-point and thermal terms of a rigid rotor and harmonic oscillator, with Grimme's free-rotor entropy for soft modes, at 1 mol/L. Each state is the lowest arrangement that was found for it, with no symmetry number or entropy of conformers, so values are for one bond. Changes of conformer and of hydrogen bonds, the moves of protons away from an intermediate's centre or within the reactants' and products' complexes, and a metal's uptake of water are all taken to be fast.", "barriers_and_rates": "The barrier is the largest rise in free energy along the path, from the separate reactants, their complex, or any intermediate that is reached before that rise's top. B3LYP-D4, with estimated thermal terms, judges which minima off the path are so reached. But where such a minimum seemed deep enough to raise the barrier, and its way in lay within about 30 kJ/mol of that top, ωB97M-V at 25 °C settles it for all methods. Every method's barrier is along the path that is lowest by ωB97M-V, which needn't be its own lowest. Rates are Eyring's, with no tunnelling or recrossing. The continuum is that of pure water at 25 °C at every temperature, which is a rough stand-in for a hot or concentrated bath, and its own entropy is counted in the energy. Bringing molecules together costs a gas's entropy here, so a barrier from the separate reactants probably grows too fast with temperature, by roughly 15 kJ/mol in 100 K, and these rates give no reliable activation energy."}, "known_errors": "These calculations missed their check against measurements, in every method. On 31 measured rates of molecules in water, ωB97M-V's barriers are 13 kJ/mol (17%) off on average, which is over a hundredfold in rate. It orders 49 of 53 clearly different pairs of molecules' rates rightly, but its differences are about as far off as the measured ones are large. Against 19 etch rates of Si, Ge and their compounds, each taken as one site's barrier, it's 27 kJ/mol (30%) off, and orders only 16 of 21 clear pairs rightly, so it doesn't predict selectivities. Its 22 activation energies are 30 kJ/mol (51%) too low on average. No molecule tested an oxidation, fluoride's attack on Si, or any bond of Si or Ge but Si–O, and nothing tested HfO₂, ZrO₂, a low-k film or any III–V compound but AlN. For bonds of Ge, ωB97M-V rightly makes SiGe slower than Si in TMAH, but with a barrier 40 kJ/mol (46%) too high. That of Ge in H₂O₂ is 57 (83%) too high, which wrongly makes it slower than Si there, though it really etches far faster. In our oxidations by peroxides, ωB97M-V is on average 14 kJ/mol (about 12% of the barrier) above CCSD(T) at 100 highest saddles whose O–O is over 1.7 Å, by up to 49, but on average level with it at 292 shorter ones. So a barrier with a long O–O is probably too high, and its choice between two mechanisms with unlike O–O lengths is unreliable. The products' complex is the lowest oxidised form that was found, which may lie further steps beyond the last saddle. In our own tests, three new searches in place of the one, with an earlier and less thorough way of following them up, moved 102 barriers by 4 kJ/mol (6%) on average, 13 of them by over 10, and by at most 26. Converging and vibrating the structures again in a triple-zeta basis on every atom moved 21 smaller cases' barriers by 1.2 kJ/mol (1.4%) on average, and by at most 4. The forces leave out the grid's response. Adding it, on a finer grid, moved 34 structures' free energies by 0.3 kJ/mol on average (0.4% of a typical barrier), and by at most 3.", "separate_reactants": {"about": "The zero of every level is the cluster alone at 1 mol/L, and the etchant together with its waters at 1 mol/L, each in the continuum.", "cluster": {"centre": "Ge2", "centre's_charge": 0.37, "centre's_neighbours": [{"atoms": "Ge2–Ge5", "group": "GeH₃, which leaves", "length_ang": 2.45, "bond_order": 0.95, "charge": 0.27}, {"atoms": "Ge2–O1", "group": "OH", "length_ang": 1.852, "bond_order": 0.73, "charge": -0.89, "hydrogen_bonds_accepted": 0, "angle_from_the_leaving_atom": 108}, {"atoms": "Ge2–Si3", "group": "SiH₃", "length_ang": 2.397, "bond_order": 0.97, "charge": 0.44, "angle_from_the_leaving_atom": 113}, {"atoms": "Ge2–Si4", "group": "SiH₃", "length_ang": 2.404, "bond_order": 0.96, "charge": 0.42, "angle_from_the_leaving_atom": 113}], "highest_filled_eV": -9.115, "lowest_empty_eV": 0.834}, "etchant_with_its_waters": {"molecules": "H₂O₂ + 3 H₂O", "highest_filled_eV": -10.452}}, "mechanism": "oxidation in one step", "lowest_path_found": [{"point": "the reactants' complex", "molecules": "Ge₂Si₂H₁₀O + H₂O₂ + 3 H₂O", "free_energy_at_25_C_kJ_per_mol": {"ωB97M-V": 21.6, "PBE0-D3(BJ)": 17.4, "r²SCAN-D4": 15.9, "LC-ωPBE-D3(BJ)": 22.2, "ωB97M-V in C-PCM": 23.1}, "energy_without_thermal_terms_by_ωB97M-V_kJ_per_mol": -38.3, "centre": "Ge2", "centre's_charge": 0.34, "centre's_neighbours": [{"atoms": "Ge2–Ge5", "group": "GeH₃, which leaves", "length_ang": 2.448, "bond_order": 0.96, "charge": 0.28}, {"atoms": "Ge2–O1", "group": "OH", "length_ang": 1.861, "bond_order": 0.7, "charge": -0.8, "hydrogen_bonds_accepted": 2, "angle_from_the_leaving_atom": 105}, {"atoms": "Ge2–Si3", "group": "SiH₃", "length_ang": 2.401, "bond_order": 0.96, "charge": 0.44, "angle_from_the_leaving_atom": 114}, {"atoms": "Ge2–Si4", "group": "SiH₃", "length_ang": 2.396, "bond_order": 0.97, "charge": 0.45, "angle_from_the_leaving_atom": 114}]}, {"point": "saddle 1", "what": "Between the two ends of its descents, Ge2–O6 forms, Ge5–O6 forms, Ge2–Ge5 breaks and O6–O7 breaks.", "unstable_mode_per_cm": "355i", "that_mode_mostly_changes": ["O6–O7", "Ge5–O6", "Ge2–O6"], "free_energy_at_25_C_kJ_per_mol": {"ωB97M-V": 149.0, "PBE0-D3(BJ)": 138.1, "r²SCAN-D4": 112.9, "LC-ωPBE-D3(BJ)": 169.3, "ωB97M-V in C-PCM": 147.2}, "energy_without_thermal_terms_by_ωB97M-V_kJ_per_mol": 87.9, "centre": "Ge2", "centre's_charge": 0.47, "centre's_neighbours": [{"atoms": "Ge2–Ge5", "group": "GeH₃(O), which leaves", "length_ang": 2.52, "bond_order": 0.81, "charge": 0.3}, {"atoms": "Ge2–O1", "group": "OH", "length_ang": 1.893, "bond_order": 0.64, "charge": -0.79, "hydrogen_bonds_accepted": 2, "angle_from_the_leaving_atom": 119}, {"atoms": "Ge2–Si3", "group": "SiH₃", "length_ang": 2.399, "bond_order": 0.95, "charge": 0.42, "angle_from_the_leaving_atom": 122}, {"atoms": "Ge2–Si4", "group": "SiH₃", "length_ang": 2.452, "bond_order": 0.89, "charge": 0.33, "angle_from_the_leaving_atom": 97}, {"atoms": "Ge2–O6", "group": "O(Ge)(O)", "length_ang": 2.166, "bond_order": 0.31, "charge": -0.56, "hydrogen_bonds_accepted": 0, "angle_from_the_leaving_atom": 65}], "other_changing_bonds": [{"atoms": "Ge5–O6", "length_ang": 2.521, "bond_order": 0.16}, {"atoms": "O6–O7", "length_ang": 1.605, "bond_order": 0.8}]}, {"point": "the products' complex", "molecules": "Ge₂Si₂H₁₀O₂ + 4 H₂O", "free_energy_at_25_C_kJ_per_mol": {"ωB97M-V": -345.5, "PBE0-D3(BJ)": -332.2, "r²SCAN-D4": -343.5, "LC-ωPBE-D3(BJ)": -343.2, "ωB97M-V in C-PCM": -345.3}, "energy_without_thermal_terms_by_ωB97M-V_kJ_per_mol": -409.8, "centre": "Ge2", "centre's_charge": 0.82, "centre's_neighbours": [{"atoms": "Ge2–Ge5", "group": "GeH₃(O), which leaves", "length_ang": 3.297, "bond_order": 0, "charge": 0.82}, {"atoms": "Ge2–O1", "group": "OH", "length_ang": 1.827, "bond_order": 0.75, "charge": -0.85, "hydrogen_bonds_accepted": 1}, {"atoms": "Ge2–Si3", "group": "SiH₃", "length_ang": 2.406, "bond_order": 0.94, "charge": 0.42}, {"atoms": "Ge2–Si4", "group": "SiH₃", "length_ang": 2.404, "bond_order": 0.94, "charge": 0.42}, {"atoms": "Ge2–O7", "group": "O(Ge)", "length_ang": 1.821, "bond_order": 0.73, "charge": -0.91, "hydrogen_bonds_accepted": 1}]}], "barrier": {"at_25_C_kJ_per_mol": {"ωB97M-V": 149.0, "PBE0-D3(BJ)": 138.1, "r²SCAN-D4": 112.9, "LC-ωPBE-D3(BJ)": 169.3, "ωB97M-V in C-PCM": 147.2}, "range_over_the_methods_kJ_per_mol": 56.4, "that_range_as_percent_of_ωB97M-V's_barrier": 38, "by_ωB97M-V_it_runs": "from the separate reactants to saddle 1", "its_parts_by_ωB97M-V_kJ_per_mol": {"energy_in_a_vacuum": 26.8, "the_continuum": 61.1, "zero_point_energy": 2.8, "thermal_enthalpy": -3.3, "minus_T_times_entropy": 61.5}, "the_same_rise_by_the_structures'_B3LYP-D4_kJ_per_mol": 137.8}, "rates": [{"celsius": 25, "barrier_by_ωB97M-V_kJ_per_mol": 149.0, "log10_of_the_rate_per_second_with_1_mol_per_L_of_etchant": {"ωB97M-V": -13.3, "PBE0-D3(BJ)": -11.4, "r²SCAN-D4": -7.0, "LC-ωPBE-D3(BJ)": -16.9, "ωB97M-V in C-PCM": -13.0}, "log10_of_the_dilute_rate_constant_from_the_separate_reactants_by_ωB97M-V_L_per_mol_s": -13.3}, {"celsius": 80, "barrier_by_ωB97M-V_kJ_per_mol": 160.6, "log10_of_the_rate_per_second_with_1_mol_per_L_of_etchant": {"ωB97M-V": -10.9, "PBE0-D3(BJ)": -9.3, "r²SCAN-D4": -5.6, "LC-ωPBE-D3(BJ)": -13.9, "ωB97M-V in C-PCM": -10.6}}], "another_path": {"mechanism": "oxidation in several steps", "points": ["the reactants' complex", {"point": "saddle 2", "what": "Between the two ends of its descents, Ge2–O7 forms, H23 moves from O8 to O10, H24 moves from O7 to O8 and H28 moves from O10 to O9.", "unstable_mode_per_cm": "399i", "that_mode_mostly_changes": ["O10–H28", "O9–H28"], "free_energy_at_25_C_kJ_per_mol": {"ωB97M-V": 106.0, "PBE0-D3(BJ)": 101.6, "r²SCAN-D4": 89.2, "LC-ωPBE-D3(BJ)": 107.6, "ωB97M-V in C-PCM": 115.8}, "energy_without_thermal_terms_by_ωB97M-V_kJ_per_mol": 53.7, "note": "By ωB97M-V, with the thermal terms, it lies under a neighbouring minimum, and so is no barrier from that side.", "centre": "Ge2", "centre's_charge": 0.38, "centre's_neighbours": [{"atoms": "Ge2–Ge5", "group": "GeH₃, which leaves", "length_ang": 2.441, "bond_order": 0.96, "charge": 0.26}, {"atoms": "Ge2–O1", "group": "OH", "length_ang": 1.91, "bond_order": 0.61, "charge": -0.94, "hydrogen_bonds_accepted": 0, "angle_from_the_leaving_atom": 102}, {"atoms": "Ge2–Si3", "group": "SiH₃", "length_ang": 2.394, "bond_order": 0.96, "charge": 0.42, "angle_from_the_leaving_atom": 117}, {"atoms": "Ge2–Si4", "group": "SiH₃", "length_ang": 2.394, "bond_order": 0.97, "charge": 0.45, "angle_from_the_leaving_atom": 118}, {"atoms": "Ge2–O7", "group": "O(O)", "length_ang": 2.533, "bond_order": 0.15, "charge": -0.58, "hydrogen_bonds_accepted": 1, "angle_from_the_leaving_atom": 80}], "other_changing_bonds": [{"atoms": "O7–H24", "length_ang": 1.535, "bond_order": 0.2}, {"atoms": "O8–H23", "length_ang": 1.546, "bond_order": 0.19}, {"atoms": "O8–H24", "length_ang": 1.031, "bond_order": 0.66}, {"atoms": "O9–H28", "length_ang": 1.159, "bond_order": 0.47}, {"atoms": "O10–H23", "length_ang": 1.026, "bond_order": 0.66}, {"atoms": "O10–H28", "length_ang": 1.264, "bond_order": 0.37}]}, {"point": "intermediate 1", "what": "an adduct", "molecules": "Ge₂Si₂H₁₁O₃⁻ + H₃O⁺ + 2 H₂O", "free_energy_at_25_C_kJ_per_mol": {"ωB97M-V": 108.7, "PBE0-D3(BJ)": 105.9, "r²SCAN-D4": 94.4, "LC-ωPBE-D3(BJ)": 111.6, "ωB97M-V in C-PCM": 119.2}, "energy_without_thermal_terms_by_ωB97M-V_kJ_per_mol": 52.5, "centre": "Ge2", "centre's_charge": 0.38, "centre's_neighbours": [{"atoms": "Ge2–Ge5", "group": "GeH₃, which leaves", "length_ang": 2.441, "bond_order": 0.96, "charge": 0.26}, {"atoms": "Ge2–O1", "group": "OH", "length_ang": 1.91, "bond_order": 0.61, "charge": -0.94, "hydrogen_bonds_accepted": 0, "angle_from_the_leaving_atom": 102}, {"atoms": "Ge2–Si3", "group": "SiH₃", "length_ang": 2.393, "bond_order": 0.97, "charge": 0.45, "angle_from_the_leaving_atom": 117}, {"atoms": "Ge2–Si4", "group": "SiH₃", "length_ang": 2.395, "bond_order": 0.96, "charge": 0.42, "angle_from_the_leaving_atom": 117}, {"atoms": "Ge2–O7", "group": "O(O)", "length_ang": 2.534, "bond_order": 0.15, "charge": -0.58, "hydrogen_bonds_accepted": 1, "angle_from_the_leaving_atom": 81}]}, {"point": "saddle 3", "what": "Between the two ends of its descents, Ge5–O7 forms, Ge2–Ge5 breaks, O6–O7 breaks and H22 moves from O9 to O6.", "unstable_mode_per_cm": "496i", "that_mode_mostly_changes": ["O6–O7", "Ge5–O7", "Ge2–O7"], "free_energy_at_25_C_kJ_per_mol": {"ωB97M-V": 154.7, "PBE0-D3(BJ)": 146.6, "r²SCAN-D4": 115.8, "LC-ωPBE-D3(BJ)": 177.1, "ωB97M-V in C-PCM": 158.7}, "energy_without_thermal_terms_by_ωB97M-V_kJ_per_mol": 100.2, "centre": "Ge2", "centre's_charge": 0.46, "centre's_neighbours": [{"atoms": "Ge2–Ge5", "group": "GeH₃(O), which leaves", "length_ang": 2.543, "bond_order": 0.76, "charge": 0.29}, {"atoms": "Ge2–O1", "group": "OH", "length_ang": 1.919, "bond_order": 0.59, "charge": -0.94, "hydrogen_bonds_accepted": 0, "angle_from_the_leaving_atom": 94}, {"atoms": "Ge2–Si3", "group": "SiH₃", "length_ang": 2.391, "bond_order": 0.96, "charge": 0.43, "angle_from_the_leaving_atom": 115}, {"atoms": "Ge2–Si4", "group": "SiH₃", "length_ang": 2.396, "bond_order": 0.96, "charge": 0.41, "angle_from_the_leaving_atom": 121}, {"atoms": "Ge2–O7", "group": "O(Ge)(O)", "length_ang": 2.135, "bond_order": 0.34, "charge": -0.51, "hydrogen_bonds_accepted": 1, "angle_from_the_leaving_atom": 64}], "other_changing_bonds": [{"atoms": "Ge5–O7", "length_ang": 2.516, "bond_order": 0.18}, {"atoms": "O6–O7", "length_ang": 1.656, "bond_order": 0.73}, {"atoms": "O6–H22", "length_ang": 1.059, "bond_order": 0.59}, {"atoms": "O9–H22", "length_ang": 1.442, "bond_order": 0.24}]}, "the products' complex"], "barrier_at_25_C_kJ_per_mol": {"ωB97M-V": 154.7, "PBE0-D3(BJ)": 146.6, "r²SCAN-D4": 115.8, "LC-ωPBE-D3(BJ)": 177.1, "ωB97M-V in C-PCM": 158.7}}, "rival_saddles": [{"between_the_same_states_as": "saddle 1", "point": "saddle 4", "what": "Between the two ends of its descents, Ge2–O6 forms, Ge5–O6 forms, Ge2–Ge5 breaks, O6–O7 breaks, H11 moves from O1 to O10 and H28 moves from O10 to O7.", "unstable_mode_per_cm": "542i", "that_mode_mostly_changes": ["O6–O7", "Ge5–O6", "Ge2–O6"], "free_energy_at_25_C_kJ_per_mol": {"ωB97M-V": 163.4, "PBE0-D3(BJ)": 137.1, "r²SCAN-D4": 92.1, "LC-ωPBE-D3(BJ)": 193.0, "ωB97M-V in C-PCM": 160.5}, "energy_without_thermal_terms_by_ωB97M-V_kJ_per_mol": 107.3, "centre": "Ge2", "centre's_charge": 0.48, "centre's_neighbours": [{"atoms": "Ge2–Ge5", "group": "GeH₃(O), which leaves", "length_ang": 2.639, "bond_order": 0.63, "charge": 0.35}, {"atoms": "Ge2–O1", "group": "OH", "length_ang": 1.831, "bond_order": 0.75, "charge": -0.84, "hydrogen_bonds_accepted": 1, "angle_from_the_leaving_atom": 125}, {"atoms": "Ge2–Si3", "group": "SiH₃", "length_ang": 2.4, "bond_order": 0.95, "charge": 0.44, "angle_from_the_leaving_atom": 110}, {"atoms": "Ge2–Si4", "group": "SiH₃", "length_ang": 2.423, "bond_order": 0.91, "charge": 0.41, "angle_from_the_leaving_atom": 96}, {"atoms": "Ge2–O6", "group": "OH(Ge)(O)", "length_ang": 2.32, "bond_order": 0.26, "charge": -0.44, "hydrogen_bonds_accepted": 0, "angle_from_the_leaving_atom": 57}], "other_changing_bonds": [{"atoms": "Ge5–O6", "length_ang": 2.39, "bond_order": 0.25}, {"atoms": "O6–O7", "length_ang": 1.778, "bond_order": 0.65}]}], "net_reaction": {"about": "That bond's reaction with the neutral reagent, between separate molecules in the continuum with no explicit water, each at 1 mol/L but for water, which is pure. The path's own products may differ from these, as by taking up water. Against eight measured equilibria, ωB97M-V's net reactions are 28 kJ/mol (109%) too favourable for the four in which HF replaces a borate's OH, and 6 (47%) off on average for the rest.", "smiles": "OO + [OH][Ge]([SiH3])([SiH3])[GeH3] >> O + [OH][Ge]([SiH3])([SiH3])[O][GeH3]", "free_energy_at_25_C_kJ_per_mol": {"ωB97M-V": -360.2, "PBE0-D3(BJ)": -342.3, "r²SCAN-D4": -353.4, "LC-ωPBE-D3(BJ)": -357.5, "CCSD(T)": -365.7, "ωB97M-V in C-PCM": -357.8}, "energy_without_thermal_terms_by_ωB97M-V_kJ_per_mol": -374.3}, "other_saddles_or_held_points": {"about": "These are the structures' own B3LYP-D4 energies, with no thermal terms, above the reactants' complex. None is on the paths above.", "list": [{"between": ["the products' complex", "an intermediate with the bond broken and nothing in its place"], "is_a_saddle": true, "energy_kJ_per_mol": 121.0, "changing_bonds_ang": ["Ge–O 2.56", "O–O 1.63"]}, {"between": ["the reactants' complex", "an intermediate with the bond broken and nothing in its place"], "is_a_saddle": true, "energy_kJ_per_mol": 124.4, "changing_bonds_ang": ["Ge–Ge 2.78", "Ge–O 1.98", "O–H 1.76"]}, {"between": ["the products' complex", "an intermediate with the bond broken and nothing in its place"], "is_a_saddle": true, "energy_kJ_per_mol": 142.8, "changing_bonds_ang": ["Ge–O 2.58", "O–O 1.69"]}]}, "starts_in_the_search": 23199, "doubts": ["Some of these results are doubtful; see the notes after them."], "series": ["Ge(OH)–GeH₃, with SiH₃ or GeH₃ on the centre, in which what changes is the number of GeH₃ groups on the centre", "Ge(SiH₃)₂(OH)–GeH₃ with each etchant"], "structures_ang": {"the separate cluster": ["O 1.771 1.108 -0.641", "Ge 0.287 0.141 -0.099", "Si 0.921 -2.104 -0.653", "Si 0.048 0.493 2.266", "Ge -1.637 0.952 -1.382", "H 1.632 2.059 -0.512", "H 2.165 -2.480 0.067", "H -0.170 -3.029 -0.253", "H 1.152 -2.228 -2.116", "H 1.267 0.031 2.982", "H -0.153 1.938 2.547", "H -1.126 -0.265 2.771", "H -2.907 0.175 -0.982", "H -1.387 0.758 -2.891", "H -1.862 2.452 -1.104"], "the reactants' complex": ["O 0.067 -0.083 -0.369", "Ge 1.391 0.465 0.818", "Si 3.285 1.035 -0.543", "Si 1.664 -1.507 2.152", "Ge 0.419 2.370 2.009", "O -2.390 -0.414 0.726", "O -3.141 0.082 -0.403", "O -2.954 -2.037 -2.005", "O -0.289 -2.447 -1.604", "O -1.378 1.919 -1.560", "H -0.276 0.670 -0.910", "H 4.418 1.455 0.321", "H 3.698 -0.140 -1.354", "H 2.928 2.151 -1.456", "H 2.147 -2.632 1.312", "H 0.359 -1.876 2.758", "H 2.650 -1.243 3.231", "H 1.480 3.051 2.896", "H -0.109 3.392 0.982", "H -0.753 1.901 2.893", "H -1.448 -0.325 0.411", "H -3.150 -0.710 -1.021", "H -1.991 -2.259 -1.904", "H -3.430 -2.811 -1.667", "H -0.065 -1.578 -1.179", "H 0.249 -2.485 -2.409", "H -1.259 2.663 -0.950", "H -2.119 1.395 -1.177"], "saddle 1": ["O -0.831 -0.208 -1.135", "Ge -0.907 0.150 0.723", "Si -1.516 2.440 1.100", "Si -2.907 -1.175 1.225", "Ge 0.659 -1.078 2.268", "O 1.194 0.621 0.485", "O 2.076 1.420 -0.592", "O 1.007 -2.173 -1.604", "O 3.188 -0.588 -1.720", "O 0.201 1.974 -2.256", "H 0.313 -1.481 -1.449", "H -0.459 3.377 0.642", "H -2.785 2.771 0.396", "H -1.734 2.638 2.558", "H -2.628 -2.637 1.168", "H -3.379 -0.859 2.602", "H -4.032 -0.897 0.285", "H 1.379 -2.217 1.516", "H -0.341 -1.754 3.252", "H 1.665 -0.306 3.142", "H 2.439 -1.245 -1.684", "H 1.374 1.716 -1.280", "H 1.047 -2.664 -0.768", "H 0.479 1.839 -3.175", "H 3.899 -0.973 -1.184", "H 2.581 0.641 -1.040", "H -0.283 1.143 -1.993", "H -1.697 -0.475 -1.483"], "the products' complex": ["O 1.249 0.338 1.023", "Ge 1.169 -0.790 -0.413", "Si 1.635 -2.944 0.554", "Si 2.454 0.097 -2.241", "Ge -1.995 -1.693 -0.615", "O -2.663 1.996 1.346", "O -0.545 -0.668 -1.018", "O -1.277 2.006 -1.056", "O -1.010 0.166 2.535", "O 1.010 2.906 0.106", "H 1.247 1.287 0.734", "H 1.165 -4.017 -0.356", "H 0.962 -3.058 1.871", "H 3.105 -3.050 0.732", "H 1.810 1.345 -2.721", "H 3.841 0.381 -1.797", "H 2.476 -0.907 -3.334", "H -3.040 -0.749 -0.007", "H -1.534 -2.771 0.381", "H -2.466 -2.301 -1.946", "H -2.104 1.327 1.817", "H -3.535 1.580 1.266", "H -1.843 2.039 -0.248", "H -1.028 1.054 -1.124", "H -0.159 0.219 2.029", "H -0.777 0.385 3.450", "H 0.189 2.666 -0.400", "H 1.662 3.156 -0.565"], "saddle 2": ["O 3.214 -0.896 2.373", "Ge 1.644 -0.379 1.416", "Si 1.823 2.008 1.368", "Si 0.065 -1.299 2.963", "Ge 1.951 -1.540 -0.709", "O -1.453 -0.669 0.215", "O -0.448 0.388 0.209", "O -0.176 1.134 -2.230", "O -3.531 0.222 -0.987", "O -2.602 1.056 -3.060", "H 4.010 -0.662 1.872", "H 0.885 2.624 2.345", "H 3.203 2.430 1.736", "H 1.521 2.560 0.022", "H -0.507 -2.585 2.486", "H -1.044 -0.354 3.245", "H 0.770 -1.575 4.245", "H 2.998 -2.671 -0.588", "H 2.426 -0.571 -1.815", "H 0.631 -2.182 -1.202", "H -1.043 -1.391 -0.298", "H 0.436 0.518 -2.659", "H -1.608 1.112 -2.812", "H -0.263 0.808 -1.255", "H -4.148 -0.512 -1.148", "H -2.716 -0.166 -0.493", "H -2.898 1.963 -3.241", "H -3.142 0.629 -2.001"], "intermediate 1": ["O -1.755 -3.691 0.203", "Ge -0.881 -1.994 0.283", "Si -2.053 -1.171 2.201", "Si 1.410 -2.610 0.610", "Ge -1.456 -1.029 -1.883", "O -0.599 1.295 0.749", "O 0.344 0.216 0.472", "O 2.089 3.484 -1.041", "O 0.748 3.395 1.033", "O 1.718 0.956 -1.587", "H -1.152 1.342 -0.054", "H -1.135 -0.529 3.174", "H -3.119 -0.204 1.833", "H -2.712 -2.321 2.880", "H 1.811 -2.405 2.028", "H 1.604 -4.052 0.288", "H 2.328 -1.823 -0.252", "H -1.828 0.468 -1.750", "H -0.274 -1.119 -2.874", "H -2.667 -1.750 -2.520", "H 0.157 2.533 0.915", "H -1.459 -4.189 -0.574", "H 1.997 2.522 -1.338", "H 3.033 3.624 -0.863", "H 0.151 4.161 1.093", "H 1.351 3.494 0.144", "H 1.198 0.746 -2.377", "H 1.149 0.649 -0.793"], "saddle 3": ["O -2.886 2.093 -1.287", "Ge -1.638 0.703 -0.849", "Si -1.715 -0.434 -2.951", "Si -2.738 -0.285 1.037", "Ge 0.320 2.298 -0.552", "O 0.585 -1.830 -0.439", "O 0.237 -0.212 -0.396", "O 3.383 -0.527 2.190", "O 3.068 -1.777 -0.152", "O 0.700 -0.129 2.324", "H -2.934 2.757 -0.582", "H -1.682 -1.906 -2.746", "H -0.536 -0.054 -3.773", "H -2.947 -0.096 -3.712", "H -2.149 -1.610 1.364", "H -4.185 -0.470 0.744", "H -2.620 0.594 2.231", "H -0.427 3.647 -0.374", "H 1.304 2.179 0.625", "H 1.117 2.371 -1.871", "H 0.180 -2.163 0.385", "H 1.634 -1.837 -0.294", "H 2.424 -0.301 2.319", "H 3.835 0.325 2.097", "H 3.455 -2.665 -0.094", "H 3.269 -1.330 0.720", "H 0.434 0.732 2.679", "H 0.510 -0.073 1.355"], "saddle 4": ["O -1.402 -0.739 0.260", "Ge -0.184 0.403 1.012", "Si -0.960 2.670 0.869", "Si -0.094 -0.624 3.204", "Ge 2.416 0.330 0.567", "O 0.740 0.705 -1.095", "O 0.227 1.221 -2.717", "O -0.315 -3.169 -0.187", "O 0.953 -1.722 -2.125", "O -2.160 0.070 -2.239", "H -1.696 -0.441 -0.641", "H -1.735 2.834 -0.387", "H -1.825 3.009 2.028", "H 0.213 3.580 0.851", "H -1.464 -0.753 3.767", "H 0.735 0.207 4.114", "H 0.514 -1.974 3.083", "H 2.753 -0.154 2.006", "H 2.925 1.771 0.405", "H 3.082 -0.640 -0.416", "H 0.817 -0.246 -1.450", "H 0.234 2.171 -2.507", "H -0.766 -2.321 0.066", "H 0.257 -3.385 0.566", "H 0.377 -1.771 -2.903", "H 0.548 -2.342 -1.466", "H -2.858 0.740 -2.188", "H -1.334 0.571 -2.478"]}, "notes_on_the_results": {"doubts": ["By r²SCAN-D4, saddle 4 is lower than saddle 1, so its own lowest path would cross that one."]}, "run_times": ["search by a learned potential (OrbMol-v2) plus a model of solvation, 4 runs (28 atoms): 341 to 876 s each on 32 vCPUs (AMD EPYC).", "convergence of saddles, with the descents to their ends, by B3LYP-D4 in C-PCM water, in PySCF, 8 runs (28 atoms): 658 to 3,222 s each on 16 vCPUs (AMD EPYC, Intel Xeon).", "relaxation of the lowest candidates by B3LYP-D4 in C-PCM water, in PySCF, 3 runs (28 atoms): 461 to 643 s each on 16 vCPUs (AMD EPYC).", "vibrations by B3LYP-D4 in C-PCM water, in PySCF, 7 runs (28 atoms): 578 to 912 s each on 32 vCPUs (AMD EPYC, Intel Xeon).", "def2-TZVPD single points in PySCF, in four functionals in SMD water, and in ωB97M-V also in C-PCM and a vacuum, 10 runs (28 atoms): 538 to 1,029 s each on 8 vCPUs (AMD EPYC, Intel Xeon).", "search by a learned potential (OrbMol-v2) plus a model of solvation, 4 runs (13 to 16 atoms): 43 to 167 s each on 16 vCPUs (AMD EPYC).", "relaxation of the lowest candidates by B3LYP-D4 in C-PCM water, in PySCF, 2 runs (15 to 16 atoms): 137 to 211 s each on 8 vCPUs (AMD EPYC).", "vibrations by B3LYP-D4 in C-PCM water, in PySCF, 2 runs (15 to 16 atoms): 187 to 209 s each on 16 vCPUs (AMD EPYC).", "relaxation of the lowest candidates by B3LYP-D4 in C-PCM water, in PySCF, 3 runs (3 to 13 atoms): 17 to 130 s each on 4 vCPUs (AMD EPYC).", "vibrations by B3LYP-D4 in C-PCM water, in PySCF, 3 runs (3 to 13 atoms): 7 to 184 s each on 4 vCPUs (AMD EPYC, Intel Xeon).", "search by a learned potential (OrbMol-v2) plus a model of solvation, 2 runs (3 to 4 atoms): 10 to 60 s each on 4 vCPUs (AMD EPYC).", "def2-TZVPD single points in PySCF, in four functionals in SMD water, and in ωB97M-V also in C-PCM and a vacuum, 5 runs (3 to 16 atoms): 18 to 308 s each on 4 vCPUs (AMD EPYC, Intel Xeon)."]}